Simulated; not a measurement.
{"formula": "CaSi2O5", "space_group": "C2/c", "property": "the elastic constants, and the bulk, shear and Young's moduli", "method": {"name": "small strains, starting from the crystal as relaxed in r²SCAN+D3", "program": "our DFT code", "run_in": "r²SCAN+D3", "as_run": ["Our DFT code strained the relaxed crystal, in r²SCAN+D3."], "by_quantity": ["bulk modulus: r²SCAN+D3, Hill's mean"], "in_general": "The cell is strained slightly along each independent direction, its atoms are relaxed, and the elastic constants are read from the stresses, in the ground state's own method and magnetic order. The moduli are Hill's means for a dense polycrystal at 0 K. They say how a perfect crystal gives at first, and nothing of when it yields or breaks. Our DFT code, VASP or ABINIT gives the forces and stresses, and our own scripts fit the constants to them. Outside our DFT code they also relax the atoms, and they correct VASP's stress for its cutoff."}, "notes": ["Our DFT code strained the relaxed crystal, in r²SCAN+D3."], "caution": "Some of these results are doubtful; see the notes after them.", "values": {"bulk_modulus_in_GPa": 185, "shear_modulus_in_GPa": 70, "Young's_modulus_in_GPa": 187}, "structure": {"cell": {"a": 6.323, "b": 8.372, "c": 6.537, "beta": 113.18}, "sites": [["Ca", "4e", 0, 0.3291, 0.25], ["Si", "4a", 0, 0, 0], ["Si", "4e", 0, 0.6858, 0.25], ["O", "4e", 0, 0.0597, 0.25], ["O", "8f", 0.0968, 0.2002, 0.6039], ["O", "8f", 0.1974, 0.433, 0.9145]], "relaxed_in": "r²SCAN+D3", "starting_structure": "a guess that was made from an entry of the Crystallography Open Database, and that a learned potential may have relaxed"}, "notes_on_the_results": {"notes": ["Elastic constants in GPa (atoms relaxed under strains of about 1%, x along a and y in the plane of a and b): C₁₁ = 284, C₁₂ = 93.0, C₁₃ = 97.6, C₂₂ = 426, C₂₃ = 121, C₃₃ = 389, C₄₄ = 24.5, C₅₅ = 117, C₆₆ = 97.5, C₁₅ = 54.6, C₂₅ = 10.9, C₃₅ = −7.7, C₄₆ = 33.6.", "A polycrystal, by Hill's mean: bulk modulus 185 GPa, shear modulus 70.4 GPa, Young's modulus 187 GPa, Poisson's ratio 0.33. The crystal is so anisotropic that the mean is only a rough guide, since Reuss's and Voigt's bounds put the shear modulus between 40.5 and 100 GPa."]}, "run_times": {"this_calculation": ["Our DFT code, r²SCAN+D3 relaxation in a fixed cell for the elastic constants, 9 runs (16 atoms, 120 k-points): from 7 s to 28 s (both of those: 5 steps) on 16 vCPUs, summing to 1.9 min."]}}